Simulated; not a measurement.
{"step": "Ru(Me-amd)2(CO)2* → Ru(Me-amd)2(CO)* + CO*", "covered_by": "C2H5*, 7 in the cell, or 4.4 a nm²", "abbreviations": {"Me-amd": "N,N'-dimethylacetamidinate, C4H9N2"}, "face": "Ru(0001)", "about": "Part of a network of reactions for the thermal atomic layer deposition of Ru on itself. The slab was cut from the crystal at rev-vdW-DF2's lattice (a = 2.711, c = 4.276 Å), and is 6.4 Å thick, with its lowest 50% of atoms held. In rev-vdW-DF2's tests of this slab with Cl, CO and an adatom, a finer k-mesh than the energies' moved an energy of adsorption by up to 0.01 eV (0.5%), a wider cell (where the site was the same) by 0.01 eV (0.6%), and more held layers by 0.07 eV (3.3%), where the percentages are of those energies' mean size.", "method": "Plane-wave PAW DFT in our DFT code. rev-vdW-DF2 made the structures and vibrations, from starts that learned potentials proposed, and r²SCAN+rVV10, optB88-vdW and RPBE are single points on those structures. optB88-vdW is close kin to rev-vdW-DF2, so their agreement shows little. RPBE has no dispersion, so it binds large fragments too weakly, to the slab and to each other. A star marks what is adsorbed. Energies are electronic, with no zero-point energy unless they say so. PET-MAD ran with D3 dispersion. The slab is Ru100, with its lowest 50 atoms held, in a cell of 1.59 nm² by 27.5 Å, with a dipole correction. Its k-mesh is 2×2 shifted for structures and 3×3 shifted for energies, which are extrapolated from a Gaussian smearing of 0.2 eV. Each energy had a search for lower electronic states. rev-vdW-DF2's also tested for a magnet, and the other methods have spin only where it found one. In a bond or a structure the slab's atoms are marked (s) and the layer's (l), and z is from the slab's highest atom under the layer alone. Atoms count as bonded within 1.22 times the sum of their covalent radii plus 0.1 Å, and hollows of different stacking aren't told apart. Wavenumbers are with the slab held still, so by the reduced mass the stretch of a bond to one of its atoms is too low, by up to about half where that atom is much the lighter. The layer is held still too, so the stretch of a heavy atom's bond to one of its light atoms can be several times too low. The layer's copies are spectators, and whatever the equation names is added to them. Every structure has that same count, which stay whole on the slab but are arranged anew, and its energy is taken against the layer alone, as its own search arranged it, which needn't be the lowest way. What is added can squeeze the spectators into the rest of a small cell, which can cost more than on a wide face at this coverage. Only a metal atom that is added, bare or in a complex, may bond to spectators, and not if one of its ligands is their like. Any other bond to one counts as another species, and so as another step. Whether such a layer would form, or last at a process's temperature, isn't tested here. Each reactant and product is at its lowest found, in a cell of its own with the whole layer. But Ru(Me-amd)2(CO)2* was sought by landing the free molecule, so a lower form may lie behind a barrier. A path may pass through such a form, and the values still count from the given one.", "the_layer_alone_in_rev-vdW-DF2": {"copies_by_their_bonds": {"C to 3 Ru; H to 1 Ru (×2)": 6, "C to 2 Ru; H to 1 Ru": 1}}, "search": "The learned potential PET-MAD began 18 scans and 40 guesses with the bonds half made, tried tops in 64 further arrangements of the spectators, and refined the lowest. A further search put DFT's top on the clean face among the spectators. DFT tried only the lowest few paths, and a lower one may exist. Moves between sites, of the spectators too, are taken to be faster than the step.", "known_errors": ["Against 15 barriers of small molecules on Ru, Rh, Ir and NiAl, derived from measurements (three are those of functionals that match molecular beams, one of them RPBE), the mean absolute error was 0.41 eV (46% of the mean size) in rev-vdW-DF2, 0.50 (55%) in r²SCAN+rVV10, 0.35 (39%) in optB88-vdW and 0.16 (18%) in RPBE. On average rev-vdW-DF2 put the 7 from the gas 0.56 eV (77%) too low, the 5 splittings on the surface 0.29 eV (31%) too low and the 3 recombinations 0.28 eV (22%) too high. In rev-vdW-DF2, 29 differences between them of over 0.2 eV (0.87 on average) were 58% off, and 86% had the right sign. So rev-vdW-DF2 missed our pass mark (0.2 eV and 25%, with differences under 50% off and 85% right in sign). RPBE met it. Trends between faces are barely tested. No measured case had a halogen, a precursor or a large ligand, or was on Mo or a silicide.", "In all 26 whole reactions that were checked against tabulated enthalpies (of metal halides, carbonyls and RuO₄), all four methods put the way from the gaseous precursor to the film too far uphill, by a mean 1.6 to 1.9 eV a molecule (47% to 57% of the mean size). Their spread doesn't show this error, and how it's shared among the steps is unknown.", "That check is of clean faces. Among spectators only two values were checked, water's binding among O on Ru and CO's barrier to burning among O on Rh (with 0.44 of a layer, against the measured 0.5), and the mean absolute error was 0.18 eV (20% of the mean size) in rev-vdW-DF2, 0.33 (37%) in r²SCAN+rVV10, 0.18 (21%) in optB88-vdW and 0.27 (30%) in RPBE. These are too few for a pass.", "A lower arrangement may exist. A fragment that is no step's reactant has seldom had such a start.", "Of 161 random states and tops on covered faces, a search twice as long from another seed found one lower by over 0.1 eV for 29 (18%), by 1.12 eV at most, and only a higher one for 25. It found one for 1 of the 2 that had none.", "In 14 random cases with no spin in the narrower cells, VASP's r²SCAN+rVV10 gave the saddles' heights over their two ends within 0.008 eV of this program's on average (1.0% of their mean size), and 0.04 eV at worst."], "outcome": "The top is a saddle that was converged on DFT's forces, with a negative curvature along its mode. DFT relaxations from its two sides gave the structures before and after it. Those could stop at 0.05 eV/Å, so either may be a shelf and no true minimum.", "top_above_the_reactants_eV": {"covered": {"rev-vdW-DF2": 0.63, "r²SCAN+rVV10": 0.59, "optB88-vdW": 0.52, "RPBE": 0.45, "range": "0.18 eV, 33% of their mean size (0.11 eV without RPBE)"}, "clean": {"rev-vdW-DF2": 0.25, "r²SCAN+rVV10": 0.33, "optB88-vdW": 0.25, "RPBE": 0.36}}, "top_above_the_free_molecule_eV": {"covered": {"rev-vdW-DF2": -1.29, "r²SCAN+rVV10": -1.96, "optB88-vdW": -1.68, "RPBE": 3.16, "range": "5.12 eV, 253% of their mean size (0.67 eV without RPBE)", "signs": "differ, but only by RPBE's"}, "clean": {"rev-vdW-DF2": -4.47, "r²SCAN+rVV10": -5.19, "optB88-vdW": -4.36, "RPBE": -0.43}}, "rise_of_the_top_from_the_clean_face_eV": {"rev-vdW-DF2": 3.17, "r²SCAN+rVV10": 3.24, "optB88-vdW": 2.68, "RPBE": 3.59, "range": "0.91 eV, 29% of their mean size (0.56 eV without RPBE)", "signs": "agree"}, "entrance": "PET-MAD pressed the molecule through the layer onto the slab and lifted it off in several ways, and DFT relaxed only the highest point of the lowest one or two, with the height of its centre held and springs that keep its bonds from stretching far, which can raise it. A point whose layer then moved by over 0.8 Å is passed over, so the easiest way in may be lower. It lay 5.4 Å from the slab, and at 0.01 eV against the free molecule in rev-vdW-DF2. So no clear barrier over the gas was seen, but the potential may hide one further in. The layer moved by up to 0.7 Å in that relaxation, so a point further in may lie higher.", "rates": {"about": "By transition-state theory, at kT/h over the highest in free energy of the top and the two sides, with no tunnelling, diffusion or count of equivalent paths. Where two fragments meet, a constant is per site, and is to be multiplied by both coverages. The adsorbate's atoms vibrate harmonically on a rigid slab, with imaginary modes and those under 50 cm⁻¹ raised to that, which understates the entropy of what is loosely bound. They leave out the layer's own vibrations and the entropy of its arrangements. The products apart have no energy here, so no rise to them is counted.", "°C": [200, 300, 400], "forward": {"rev-vdW-DF2_zero_point_change_to_the_top_eV": -0.01, "rev-vdW-DF2_prefactor_over_the_top_at_300_°C_per_s": "6.3e+12", "log10_rate_constant_per_s": {"rev-vdW-DF2": [6.1, 7.3, 8.1], "r²SCAN+rVV10": [6.6, 7.7, 8.5], "optB88-vdW": [7.3, 8.3, 9.0], "RPBE": [8.1, 8.9, 9.5], "range": [2.0, 1.6, 1.4], "range_without_RPBE": [1.2, 1.0, 0.9]}}, "from_the_gas": {"about": "Of an ideal gas that is trapped at every collision, and then either leaves or takes this step, on 15 sites a nm². It assumes a free way to where the path begins, which may be a ready hole in the layer, so the real chance may be orders of magnitude lower.", "collisions_per_site_and_s_at_10_Pa": [4500.0, 4100.0, 3700.0], "log10_chance_per_collision_if_the_way_in_is_free": {"rev-vdW-DF2": [0.0, -0.7, -2.2], "r²SCAN+rVV10": [0.0, 0.0, 0.0], "optB88-vdW": [0.0, 0.0, -0.1], "RPBE": [-45.6, -39.7, -35.5], "range": [45.6, 39.7, 35.5], "range_without_RPBE": [0.0, 0.7, 2.2]}}}, "in_rev-vdW-DF2": {"apart": {"Ru(Me-amd)2(CO)2*": "Ru to 3 Ru; N to 1 Ru; C to 3 Ru (×2); O to 1 Ru (×2)"}, "along_the_path": {"before": {"eV_against_the_top_on_the_structures_mesh": -0.01, "parting_Ru1–C34_Å": 2.23, "bonded": "Ru to 3 Ru; N to 1 Ru; C to 1 Ru (×2)"}, "top": {"eV_against_the_top_on_the_structures_mesh": 0.0, "parting_Ru1–C34_Å": 2.51, "bonded": "Ru to 3 Ru; N to 1 Ru; C to 1 Ru (×2)"}, "after": {"eV_against_the_top_on_the_structures_mesh": -0.17, "parting_Ru1–C34_Å": 3.08, "bonded": "Ru to 3 Ru; N to 1 Ru; C to 1 Ru; C to 2 Ru"}}, "at_the_top": {"bonds_to_the_slab_Å": {"Ru1–Ru(s)": [2.79, 2.83, 2.85], "N27–Ru(s)": [2.17], "C32–Ru(s)": [1.97], "C34–Ru(s)": [1.86]}, "own_bonds_Å": {"Ru1–N6": 2.14, "C2–N6": 1.45, "N6–C7": 1.33, "C7–C8": 1.5, "Ru1–N12": 2.13, "C7–N12": 1.33, "N12–C13": 1.44, "Ru1–N21": 2.15, "C17–N21": 1.45, "N21–C22": 1.3, "C22–C23": 1.5, "Ru1–N27": 2.14, "C22–N27": 1.4, "N27–C28": 1.46, "Ru1–C32": 2.04, "C32–O33": 1.2, "Ru1–C34": 2.51, "C34–O35": 1.19}, "bader_charge_e": -0.65, "bader_charges_e": {"Ru1": 0.94, "C2": 0.37, "N6": -1.1, "C7": 1.06, "C8": 0.01, "N12": -1.11, "C13": 0.38, "C17": 0.34, "N21": -1.12, "C22": 0.98, "C23": 0.01, "N27": -1.01, "C28": 0.29, "C32": 0.66, "O33": -1.15, "C34": 0.7, "O35": -1.16}, "work_function_eV": {"the_layer_alone": 3.65, "with_it": 3.2}, "wavenumbers_cm-1": "59i 53 66 75 80 84 105 111 129 132 135 152 169 170 182 189 199 205 213 232 246 250 262 271 286 298 313 341 345 352 355 368 378 398 402 428 469 472 508 534 536 550 554 586 602 780 786 929 937 993 1002 1014 1029 1051 1074 1074 1088 1096 1102 1128 1129 1134 1186 1256 1301 1339 1342 1375 1378 1386 1391 1409 1417 1418 1423 1428 1430 1437 1443 1450 1453 1465 1513 1549 1605 1691 1785 2502 2864 2882 2907 2916 2924 2931 2946 2949 2967 2980 2985 2985 3011 3026 3043 3046 3054", "to_the_nearest_spectators_Å": ["O33–H(l) 2.08", "O33–H(l) 2.23", "O35–H(l) 2.24"], "structure_Å": "Ru1 0.00 0.00 2.44; C2 2.94 0.60 4.07; H3 3.27 1.57 4.50; H4 3.47 0.46 3.13; H5 3.25 -0.21 4.75; N6 1.51 0.60 3.84; C7 0.64 0.98 4.76; C8 1.02 1.58 6.08; H9 1.23 2.66 5.96; H10 1.92 1.10 6.48; H11 0.21 1.47 6.82; N12 -0.61 0.75 4.35; C13 -1.78 1.33 4.94; H14 -1.54 2.08 5.71; H15 -2.42 0.56 5.42; H16 -2.40 1.83 4.18; C17 0.17 -2.58 4.59; H18 -0.11 -3.65 4.57; H19 -0.20 -2.13 5.53; H20 1.27 -2.50 4.57; N21 -0.37 -1.87 3.45; C22 -1.63 -1.91 3.13; C23 -2.69 -2.73 3.79; H24 -3.09 -2.21 4.68; H25 -2.28 -3.69 4.13; H26 -3.52 -2.93 3.10; N27 -1.92 -0.90 2.20; C28 -3.22 -0.30 2.47; H29 -3.48 -0.31 3.55; H30 -4.07 -0.88 1.97; H31 -3.25 0.74 2.13; C32 0.06 2.00 2.02; O33 0.15 2.93 2.76; C34 1.97 -1.43 1.83; O35 2.48 -1.81 2.83; Ru(s) -1.38 -0.88 0.11; Ru(s) 1.40 -0.87 0.15; Ru(s) 0.03 1.53 0.11; H(l) -1.43 4.01 3.58; H(l) 1.80 4.39 2.40; H(l) 3.80 -3.57 2.39"}}, "notes": ["Ru(Me-amd)2(CO)2* is bound differently on the clean face (Ru to 2 Ru; N to 1 Ru (×3); H to 1 Ru; N to 2 Ru; C to 1 Ru), so the two faces' values are of unlike states.", "The two faces' tops are bound in unlike ways, so their difference includes a change of path.", "In RPBE the reactant lies above the free molecule at this structure, so barriers and rates from that state mean little there."], "run_times": ["a search for a fragment's layers with the learned potential PET-MAD (226 atoms): 10,704 s on 16 vCPUs (Intel Xeon).", "anneals by molecular dynamics, and relaxations with a learned potential, and not DFT (149 atoms): 93 s on one shared H100.", "relaxations with a learned potential, and not DFT (149 atoms): 5 s on one shared H100.", "rev-vdW-DF2 relaxation of a slab in our DFT code, 5 runs (149 atoms): 205 to 1,363 s each on 16 vCPUs (AMD EPYC, Intel Xeon).", "rev-vdW-DF2 single point on a slab in our DFT code, with a search for lower electronic states, 3 runs (149 atoms): 79 to 1,358 s each on 16 vCPUs (AMD EPYC, Intel Xeon).", "a search for a fragment's poses with the learned potential PET-MAD (135 atoms): 962 s on 16 vCPUs (AMD EPYC).", "a search for a step's saddles with the learned potential PET-MAD, 3 runs (135 to 184 atoms): 1,122 to 5,681 s each on 16 vCPUs (AMD EPYC).", "a search for a fragment's poses among spectators with the learned potential PET-MAD (184 atoms): 3,617 s on 16 vCPUs (Intel Xeon).", "rev-vdW-DF2 search for a saddle and its ends in our DFT code, with the learned potential PET-MAD choosing the steps (184 atoms): 3,048 s on 16 vCPUs (AMD EPYC).", "r²SCAN+rVV10 single point on a slab in our DFT code, with a search for lower electronic states, 2 runs (149 to 184 atoms): 516 to 790 s each on 16 vCPUs (AMD EPYC).", "optB88-vdW single point on a slab in our DFT code, with a search for lower electronic states, 2 runs (149 to 184 atoms): 349 to 538 s each on 16 vCPUs (Intel Xeon).", "RPBE single point on a slab in our DFT code, with a search for lower electronic states, 2 runs (149 to 184 atoms): 115 to 229 s each on 16 vCPUs (AMD EPYC, Intel Xeon).", "a run of our DFT code that needed more memory (184 atoms): 1,107 s on 16 vCPUs (Intel Xeon).", "rev-vdW-DF2 single point on a slab in our DFT code, with a search for lower electronic states (184 atoms): 540 s on 32 vCPUs (AMD EPYC).", "rev-vdW-DF2 force constants of an adsorbate by finite differences in our DFT code, 6 runs (184 atoms): 1,475 to 3,494 s each on 16 vCPUs (AMD EPYC, Intel Xeon)."]}